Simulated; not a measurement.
{"material": "amorphous SiO₂/largely crystalline HfO₂ with an oxide layer of 50% Al and 50% In", "family": "dipole layers between amorphous silica and largely crystalline hafnia", "design": {"dopant": "Al", "codopant": "In", "share": 50}, "added_cations_1e14_per_cm2": {"Al": 3.63, "In": 3.63}, "method": "Learned potentials made this structure. NEP89 quenched the two films, and PET-MAD relaxed them, and then, with every mass set to 25 u, melted the middle of the stack at 5000 K, held it at 3200 K for 4.5 ps, cooled it to 1400 K in 9 ps and then to 100 K, and relaxed it. r²SCAN at 500 eV (PAW, Γ point, dipole correction) then relaxed it for up to 12 steps, towards 0.12 eV/Å. Atoms tagged 0 stayed where the potentials put them, and those tagged 2 moved as one body. The undoped stacks' and crystalline oxides' values were calculated beforehand in the DFT code, with the same PAW files. A threshold shift is the vacuum step of a blank, which is the same stack with a layer of HfO₂, less this stack's.", "check_against_measurements": "This method missed its check: for six elements, differences between mean shifts were 0.32 V off, where 0.25 was allowed and predicting no change gives 0.44. That supports a large change's direction, and not its size. The other quantities are unchecked. Measured with Al alone, in other stacks: +40 mV for each 10¹⁴/cm² (Suarez-Segovia et al., IEEE Electron Device Letters), and +0.12 V for 0.56 nm of its oxide (Zheng et al., IEEE Transactions on Electron Devices, 2022). No measured shift was compared for In.", "limits": "There is no silicon channel, gate metal or fixed charge, and the layer was put at the interface by hand. The potentials have no explicit long-range electrostatics. PET-MAD's energies favour large dipoles more than r²SCAN's do, so it probably exaggerates differences between layers. The slab's free faces can set its gap. The melt's height is fixed by an assumed volume for each oxide, which the added thickness mostly repeats.", "note": "This is one small glass. Its step scatters from glass to glass by 0.6 to 1.2 V, depending on the layer, so only the mean of many is a prediction. A state's shares are as the DFT code divides it among the atoms, and another division would give other shares.", "zero_of_the_shifts": "The blank only adds HfO₂ to HfO₂, which should shift nothing, yet its vacuum step lies 0.26 ± 0.05 V from that of the stack with no layer, for an unknown cause. So the zero of these shifts is unsure by about that much, and those from the blank were mostly more negative than the measured ones.", "threshold_shift_of_all_cells_V": {"mean": 0.037, "standard_error": 0.075, "cells": 128, "mean_from_the_stack_with_no_layer": 0.302}, "r2SCAN": {"vacuum_step_hafnia_less_silica_eV": -1.522, "slab_gap_eV": 2.382, "highest_filled_state_shares": {"Si": 0.0, "O": 0.96, "Hf": 0.04, "Al": 0.0, "In": 0.0}, "lowest_empty_state_shares": {"Si": 0.01, "O": 0.45, "Hf": 0.06, "Al": 0.01, "In": 0.48}, "threshold_shift_V": -0.257, "largest_force_left_eV_per_angstrom": 0.542, "dopants": {"Al": {"effective_coordination_number": 4.13, "oxygen_bond_angstrom": 1.787, "share_of_its_oxygens_on_Si": 0.2, "share_of_its_oxygens_on_Hf": 0.73}, "In": {"effective_coordination_number": 4.37, "oxygen_bond_angstrom": 2.11, "share_of_its_oxygens_on_Si": 0.39, "share_of_its_oxygens_on_Hf": 0.78}}, "Si_O_Si_bridges": 41, "oxygens_on_one_Si": 14, "O_O_bonds": 0}, "structure_from_the_learned_potentials": {"cell_angstrom": [10.5, 10.5, 29.0], "elements": "Si O O Si O O O O O O O O O O Si O O O O Si O Si O Si O O O Si O O Si O Si Si O O O O O Si O O Si Si Si Si Si O O O O O O Si Si O O O Si Si Si Si O O O O O O Si Si O O O O O Hf O O Hf Hf O O O Hf Hf O Hf O Hf O O Hf O O O O O O O O O O Hf Hf O Hf O Hf Hf Hf O O Hf O O O O O O O O Hf O O O O O O Hf O O Hf O Hf Hf O Hf O Hf Hf Hf O O O Al Al O O O In Al In O O Al O O In O In O O O O", "tags": "01100000110010110111111101010010011001101110101111100110110000110000011012222112121222122211122222122121112111112111221112112121122211112221212211111111111111111111", "positions_angstrom": [[5.218, 5.362, 8.072], [1.831, 6.344, 11.646], [8.015, 4.768, 9.779], [4.324, 3.213, 6.183], [1.137, 1.319, 5.998], [6.629, 0.207, 6.201], [0.399, 10.289, 8.153], [4.559, 6.758, 7.513], [3.646, 4.548, 12.454], [2.202, 4.204, 10.215], [2.836, 3.386, 5.541], [2.194, 7.564, 6.729], [0.649, 8.31, 10.231], [7.838, 1.337, 8.318], [1.36, 3.051, 9.434], [10.32, 5.93, 10.015], [4.456, 1.588, 6.312], [9.072, 9.701, 9.576], [7.326, 7.363, 9.914], [2.556, 1.022, 11.426], [5.475, 5.436, 9.64], [4.399, 9.776, 9.537], [3.445, 2.03, 12.328], [4.41, 3.17, 12.942], [0.028, 6.51, 5.58], [6.852, 10.196, 10.28], [10.154, 7.907, 7.734], [0.398, 6.949, 11.13], [5.563, 3.87, 5.307], [4.366, 4.037, 7.605], [2.201, 4.763, 11.755], [4.326, 9.26, 6.36], [7.028, 4.199, 6.008], [9.513, 4.831, 9.191], [9.348, 9.878, 12.691], [3.38, 8.829, 8.725], [7.637, 2.713, 6.217], [5.096, 8.584, 10.415], [4.428, 3.06, 14.584], [1.472, 2.885, 6.277], [9.98, 1.875, 13.402], [7.126, 8.505, 12.257], [6.672, 8.633, 10.708], [0.607, 7.782, 6.41], [10.33, 3.464, 13.586], [0.201, 0.11, 6.531], [7.859, 9.634, 13.183], [6.739, 5.742, 11.91], [7.378, 1.565, 15.843], [8.392, 1.662, 10.816], [5.116, 3.886, 17.149], [1.792, 2.91, 7.869], [9.182, 0.542, 6.22], [6.898, 5.817, 10.344], [8.122, 0.521, 9.708], [9.522, 5.233, 7.63], [5.945, 3.008, 12.442], [3.649, 0.227, 10.551], [10.381, 8.952, 8.966], [7.81, 1.194, 6.716], [5.103, 0.162, 6.753], [3.623, 8.076, 7.299], [10.274, 3.417, 9.389], [1.597, 1.726, 10.3], [5.194, 0.178, 8.361], [0.514, 9.245, 5.696], [6.644, 5.122, 7.304], [0.252, 3.848, 5.804], [9.777, 5.136, 6.043], [4.316, 4.214, 15.742], [1.034, 3.992, 12.62], [8.309, 4.967, 5.321], [7.468, 6.113, 14.967], [5.501, 8.603, 21.869], [5.502, 5.884, 21.684], [2.004, 7.138, 23.266], [2.003, 5.884, 21.684], [8.868, 4.016, 13.036], [8.914, 4.337, 19.159], [5.499, 1.883, 23.258], [7.349, 9.922, 19.974], [3.749, 0.59, 23.622], [6.499, 1.848, 18.509], [7.25, 9.72, 22.154], [0.251, 4.475, 22.172], [1.998, 3.358, 21.876], [2.232, 1.122, 19.564], [7.247, 3.03, 23.692], [8.998, 1.883, 23.26], [9.0, 3.361, 21.879], [1.385, 8.513, 16.958], [7.761, 2.256, 12.557], [1.55, 1.654, 16.036], [7.25, 8.284, 23.688], [1.994, 0.634, 21.671], [9.005, 5.889, 21.69], [8.997, 0.636, 21.671], [2.003, 8.605, 21.868], [3.818, 4.566, 19.96], [0.248, 3.029, 23.693], [5.499, 0.632, 21.67], [7.573, 9.488, 17.372], [3.75, 4.473, 22.164], [1.946, 5.07, 19.442], [0.167, 4.522, 20.162], [5.463, 0.168, 19.304], [3.752, 8.286, 23.687], [3.399, 8.681, 18.167], [7.354, 8.048, 18.723], [1.197, 3.413, 16.666], [9.462, 8.603, 18.988], [6.722, 6.841, 17.22], [5.502, 7.136, 23.267], [7.058, 0.543, 13.24], [0.418, 0.126, 20.004], [2.071, 7.066, 19.044], [7.247, 0.588, 23.627], [3.754, 5.841, 23.639], [2.78, 4.415, 16.212], [10.038, 0.133, 17.296], [8.702, 6.262, 18.621], [3.752, 9.721, 22.15], [7.087, 4.225, 19.944], [3.604, 9.93, 20.012], [7.252, 5.841, 23.644], [5.404, 8.431, 19.043], [9.002, 8.607, 21.876], [1.784, 2.958, 18.69], [0.191, 7.28, 18.058], [5.501, 3.357, 21.873], [0.259, 5.842, 23.648], [1.997, 1.883, 23.259], [0.031, 3.942, 15.099], [5.322, 3.47, 19.09], [5.638, 7.2, 15.548], [9.563, 7.114, 16.359], [0.252, 9.723, 22.152], [0.246, 0.588, 23.628], [9.004, 7.14, 23.273], [9.201, 0.203, 19.127], [7.25, 4.475, 22.17], [0.473, 9.948, 14.933], [3.748, 3.03, 23.688], [0.256, 8.286, 23.686], [0.217, 0.213, 13.356], [8.175, 5.932, 16.611], [4.77, 10.3, 17.47], [7.776, 9.0, 14.674], [4.191, 1.879, 19.595], [9.284, 9.181, 15.979], [7.726, 2.429, 17.277], [6.164, 10.443, 15.839], [9.913, 7.053, 12.382], [4.725, 5.567, 14.973], [1.163, 0.01, 16.534], [3.987, 7.482, 16.75], [1.628, 0.161, 12.378], [8.297, 6.096, 13.133], [9.051, 2.288, 18.562], [2.24, 7.249, 15.054], [0.602, 5.216, 17.816], [2.282, 0.005, 17.952], [5.203, 8.953, 14.835], [8.158, 4.195, 17.174]]}, "structure_after_r2SCAN": {"cell_angstrom": [10.5, 10.5, 29.0], "elements": "Si O O Si O O O O O O O O O O Si O O O O Si O Si O Si O O O Si O O Si O Si Si O O O O O Si O O Si Si Si Si Si O O O O O O Si Si O O O Si Si Si Si O O O O O O Si Si O O O O O Hf O O Hf Hf O O O Hf Hf O Hf O Hf O O Hf O O O O O O O O O O Hf Hf O Hf O Hf Hf Hf O O Hf O O O O O O O O Hf O O O O O O Hf O O Hf O Hf Hf O Hf O Hf Hf Hf O O O Al Al O O O In Al In O O Al O O In O In O O O O", "tags": "01100000110010110111111101010010011001101110101111100110110000110000011012222112121222122211122222122121112111112111221112112121122211112221212211111111111111111111", "positions_angstrom": [[5.218, 5.362, 8.072], [1.976, 6.487, 11.585], [8.07, 4.864, 9.835], [4.324, 3.213, 6.183], [1.137, 1.319, 5.998], [6.629, 0.207, 6.201], [0.399, 10.289, 8.153], [4.559, 6.758, 7.513], [3.854, 4.697, 12.22], [2.281, 4.364, 10.095], [2.836, 3.386, 5.541], [2.194, 7.564, 6.729], [0.731, 8.407, 10.214], [7.838, 1.337, 8.318], [1.419, 3.158, 9.418], [10.372, 6.034, 10.017], [4.456, 1.588, 6.312], [9.054, 9.667, 9.574], [7.327, 7.438, 9.947], [2.729, 1.17, 11.408], [5.506, 5.459, 9.643], [4.395, 9.799, 9.516], [3.642, 2.15, 12.349], [4.667, 3.361, 12.686], [0.028, 6.51, 5.58], [6.878, 10.282, 10.333], [10.154, 7.907, 7.734], [0.518, 7.05, 11.098], [5.563, 3.87, 5.307], [4.366, 4.037, 7.605], [2.362, 4.917, 11.62], [4.326, 9.26, 6.36], [7.028, 4.199, 6.008], [9.557, 4.914, 9.205], [9.465, 10.018, 12.721], [3.38, 8.829, 8.725], [7.637, 2.713, 6.217], [5.102, 8.655, 10.46], [4.932, 3.516, 14.331], [1.472, 2.885, 6.277], [10.163, 2.073, 13.273], [7.186, 8.626, 12.284], [6.678, 8.716, 10.724], [0.607, 7.782, 6.41], [10.504, 3.659, 13.482], [0.201, 0.11, 6.531], [7.96, 9.766, 13.156], [6.758, 5.845, 11.936], [7.727, 2.154, 15.578], [8.568, 1.649, 10.795], [5.332, 4.512, 16.848], [1.792, 2.91, 7.869], [9.182, 0.542, 6.22], [6.905, 5.884, 10.352], [8.162, 0.532, 9.688], [9.522, 5.233, 7.63], [6.158, 3.092, 12.119], [3.756, 0.352, 10.507], [10.381, 8.952, 8.966], [7.81, 1.194, 6.716], [5.103, 0.162, 6.753], [3.623, 8.076, 7.299], [10.333, 3.516, 9.464], [1.718, 1.905, 10.368], [5.194, 0.178, 8.361], [0.514, 9.245, 5.696], [6.644, 5.122, 7.304], [0.252, 3.848, 5.804], [9.777, 5.136, 6.043], [4.684, 4.72, 15.366], [1.256, 4.158, 12.583], [8.309, 4.967, 5.321], [7.703, 6.414, 14.89], [5.906, 9.324, 21.622], [5.907, 6.604, 21.438], [2.409, 7.859, 23.02], [2.408, 6.605, 21.438], [9.041, 4.19, 12.922], [9.237, 4.855, 19.04], [5.904, 2.604, 23.011], [7.762, 10.605, 19.746], [4.154, 1.31, 23.376], [6.895, 2.507, 18.246], [7.655, 10.441, 21.908], [0.656, 5.196, 21.926], [2.403, 4.079, 21.629], [2.611, 1.666, 19.31], [7.652, 3.751, 23.446], [9.402, 2.604, 23.014], [9.405, 4.082, 21.633], [1.902, 8.742, 16.552], [7.965, 2.393, 12.464], [2.079, 2.135, 15.806], [7.655, 9.005, 23.442], [2.399, 1.355, 21.425], [9.41, 6.61, 21.444], [9.402, 1.357, 21.425], [2.408, 9.326, 21.622], [4.233, 5.235, 19.688], [0.653, 3.75, 23.447], [5.904, 1.353, 21.424], [7.908, 10.153, 17.199], [4.155, 5.194, 21.918], [2.388, 5.788, 19.28], [0.561, 5.26, 19.837], [5.887, 0.857, 19.107], [4.157, 9.007, 23.441], [3.877, 9.287, 18.048], [7.753, 8.682, 18.55], [1.525, 3.806, 16.474], [9.82, 9.198, 18.75], [7.185, 7.495, 17.061], [5.906, 7.857, 23.021], [7.22, 0.714, 13.29], [0.816, 0.714, 19.772], [2.438, 7.79, 18.916], [7.652, 1.309, 23.381], [4.159, 6.562, 23.393], [3.029, 4.848, 15.597], [10.43, 0.684, 17.088], [9.234, 6.762, 18.366], [4.156, 10.442, 21.904], [7.404, 4.892, 19.709], [4.002, 10.594, 19.768], [7.656, 6.562, 23.398], [5.826, 9.118, 18.874], [9.406, 9.328, 21.63], [2.106, 3.496, 18.448], [0.55, 7.862, 17.873], [5.906, 4.078, 21.626], [0.664, 6.563, 23.401], [2.402, 2.604, 23.013], [0.176, 4.127, 15.028], [5.671, 4.109, 18.806], [6.088, 7.784, 15.368], [9.941, 7.65, 16.153], [0.657, 10.444, 21.906], [0.651, 1.309, 23.381], [9.408, 7.86, 23.026], [9.598, 0.818, 18.918], [7.655, 5.196, 21.923], [0.708, 10.386, 14.82], [4.153, 3.751, 23.442], [0.66, 9.006, 23.44], [0.372, 0.422, 13.191], [8.564, 6.477, 16.47], [5.096, 10.947, 17.306], [7.902, 9.117, 14.657], [4.556, 2.529, 19.305], [9.509, 9.707, 15.803], [8.14, 3.005, 17.014], [6.414, 11.082, 15.639], [10.079, 7.184, 12.386], [4.866, 6.24, 14.752], [1.519, 0.542, 16.271], [4.505, 7.778, 16.83], [1.827, 0.262, 12.339], [8.417, 6.249, 13.001], [9.474, 2.866, 18.315], [2.846, 6.974, 15.894], [1.48, 5.954, 17.373], [2.545, 0.378, 17.734], [5.375, 9.503, 14.875], [8.521, 4.758, 17.035]]}, "run_times": ["melt and quench of 2 cells with the learned potential PET-MAD, 64 runs (164 atoms): 1,983 to 5,738 s each on 4 vCPUs (AMD EPYC, Intel Xeon).", "r²SCAN relaxation, 128 runs (164 atoms): 97 to 1,461 s each on 16 vCPUs (AMD EPYC, Intel Xeon).", "HSE06 single point, 4 runs (164 atoms): 412 to 609 s each on 16 vCPUs (AMD EPYC)."]}